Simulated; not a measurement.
{"formula": "TlMnAsI6", "space_group": "P312", "property": "band gap", "method": {"name": "HSE06, without phonons or spin–orbit coupling, but for the values that name the coupling", "program": "dft", "known_error": "In our tests on 44 magnetic insulators of 3d metals, HSE06 missed the measured gap, mostly an edge of absorption, by 0.7 eV on average, and was usually too wide."}, "notes": ["Whether the gap is direct is judged in the zone of the magnetic cell, which is twice as large as the crystal's primitive cell and folds its bands.", "That is with the moments along c, and is only an estimate, since a magnet's band edges may be other states in the two methods.", "The remaining notes are on the crystal's structure and ground state.", "r²SCAN+U+rVV10 can choose the wrong magnetic order, or give one to a crystal that really has none."], "caution": "The crystal's structure or ground state is in some doubt; see the notes after the results.", "structure": {"cell": {"a": 7.412, "c": 7.409}, "sites": [["Tl", "1a", 0, 0, 0], ["Mn", "1d", "1/3", "2/3", 0.5], ["As", "1f", "2/3", "1/3", 0.5], ["I", "6l", -0.003, 0.366, 0.7255]], "relaxed_in": "r²SCAN+U+rVV10 (U = 1.7 eV on Mn)", "starting_structure": "a calculated one from the Alexandria database"}, "values": {"band_gap_eV": 2.36, "gap_type": "indirect", "least_direct_gap_eV": 2.42, "band_gap_with_spin_orbit_eV": 2.13, "sizes_of_the_largest_moments_within_atomic_spheres_μB": {"Mn": 4.61}}, "ground_state": {"method": "r²SCAN+U+rVV10", "program": "dft", "energy_above_hull_meV_per_atom": 47, "band_gap_eV": 1.91, "band_gap_with_spin_orbit_eV": 1.68, "magnetic_order": "antiferromagnetic"}, "notes_on_the_results": {"notes": ["The gap with spin–orbit coupling is HSE06's, less the 0.23 eV that the coupling takes from the gap in r²SCAN+U+rVV10 on this structure.", "The remaining notes are on the crystal's structure and ground state.", "The spins lie 7.4 Å or more apart and hardly couple, so they would be paramagnetic at all but the lowest temperatures.", "The ground state's band edges weren't searched for again with spin–orbit coupling, so its gap with that may be too wide."]}, "run_times": {"this_property": ["HSE06 single point with band energies (18 atoms, 12 k-points, bands at 9 k-points, spin-polarised): 6.6 min on 32 vCPUs (Intel Xeon).", "PBEsol+U single point (18 atoms, 4 k-points, spin-polarised): 14 s on 4 vCPUs (AMD EPYC).", "HSE06 single point (18 atoms, 12 k-points, spin-polarised): 48 s on 32 vCPUs (Intel Xeon).", "Together these used 4.0 vCPU-hours."]}}